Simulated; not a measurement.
{"formula": "Rb2GeBr5Cl", "space_group": "I4mm", "property": "relaxed structure and formation energy", "method": {"name": "r²SCAN+rVV10", "program": "dft"}, "notes": ["A learned potential took the relaxation's first steps, and DFT finished it. No distortion of lower symmetry was looked for, except any that an order of spins or orbitals brings, so the crystal may be unstable against one.", "The hull is built from a list of measured and predicted phases of these elements, in the same method. Most of those were relaxed by a learned potential and then loosely by DFT, which in a few left the potential's cell as it was.", "A label such as Br1 counts that element's sites, in the structure's order.", "The formation energy is relative to bcc Rb, diamond Ge, solid Br₂ and Cl₂ molecules.", "Our list of phases has no other structure of this formula, so none was compared."], "caution": "Some of these results are doubtful; see the notes after them.", "structure": {"cell": {"a": 7.309, "c": 10.26}, "sites": [["Rb", "4b", 0, 0.5, 0], ["Ge", "2a", 0, 0, 0.2483], ["Br", "2a", 0, 0, 0.4913], ["Br", "8c", 0.2407, 0.2407, 0.2493], ["Cl", "2a", 0, 0, 0.0227]], "relaxed_in": "r²SCAN+rVV10", "before_relaxation": {"source": "a calculated one from the Alexandria database", "space_group": "I4mm", "cell": {"a": 7.553, "c": 10.746}, "sites": [["Rb", "4b", 0, 0.5, 0], ["Ge", "2a", 0, 0, 0.2485], ["Br", "2a", 0, 0, 0.4839], ["Br", "8c", 0.236, 0.236, 0.2489], ["Cl", "2a", 0, 0, 0.0309]]}}, "values": {"formation_energy_eV_per_atom": -1.329, "energy_above_hull_meV_per_atom": 4, "cohesive_energy_eV_per_atom": 2.93, "band_gap_eV": 0.99, "gap_is_direct": true, "least_direct_gap_eV": 0.99, "density_g_per_cm3": 4.11, "volume_Å3_per_atom": 30.46, "magnetic_order": "none", "dimensions_of_bonding": 3, "is_polar": true, "nearest_neighbours_Å": {"Ge–Cl": 2.31, "Ge–Br": 2.49, "Rb–Br": 3.64}, "neighbours": {"Rb": "10 Br (4 at 3.64, 4 at 3.65 and 2 at 3.66 Å) and 2 Cl at 3.66 Å [RbBr₁₀Cl₂ cuboctahedron]", "Ge": "1 Cl at 2.31 Å and 5 Br at 2.49 Å [GeClBr₅ octahedron]", "Br1": "1 Ge at 2.49 Å and 4 Rb at 3.66 Å", "Br2": "1 Ge at 2.49 Å and 4 Rb (2 at 3.64 and 2 at 3.65 Å)", "Cl": "1 Ge at 2.31 Å and 4 Rb at 3.66 Å"}, "lowest_mixture_of_other_formulas": [{"formula": "Rb2GeBr6", "space_group": "Fm-3m", "share_of_atoms": 0.833, "formation_energy_eV_per_atom": -1.258, "structure_is_by_analogy": true}, {"formula": "Rb2GeCl6", "space_group": "Fm-3m", "share_of_atoms": 0.167, "formation_energy_eV_per_atom": -1.708, "structure_is_by_analogy": true}], "energy_above_that_mixture_meV_per_atom": 4}, "notes_on_the_results": {"notes": ["No moments survive from a start with parallel spins.", "The band gap is direct, at Γ.", "At its size, the gap in r²SCAN+rVV10 is typically 20 to 40% too narrow, by our tests, and can be under half the real one."], "on_the_method": {"known_error": "On compounds with a large volume per atom in our tests, it missed measured formation enthalpies by 0.06 eV per atom and volumes by 1.7% on average. Its competing phases and elements may have used any of our builds. Put on one zero, their energies agreed within 0.13 meV per atom in nine of ten, but about one magnetic run in fifty ended in another state."}}, "run_times": {"relaxation_and_ground_state": ["The learned potential PET-MAD, first guess at the structure, which DFT may not use (9 atoms): 25 s on 4 vCPUs (Intel Xeon).", "r²SCAN+rVV10 single point, 2 runs (9 atoms): 11 s (3×3×3 k-mesh, spin-polarised) and 13 s (5×5×5 k-mesh) on 4 vCPUs (Intel Xeon).", "r²SCAN+rVV10 relaxation, 2 runs (9 atoms): 16 s (3×3×3 k-mesh, 5 steps) and 16 s (75 k-points, 3 steps) on 4 vCPUs (Intel Xeon).", "r²SCAN+rVV10 single point with band energies (9 atoms, 75 k-points, bands at 61 k-points): 11 s on 16 vCPUs (Intel Xeon).", "r²SCAN+rVV10 single point with band energies (9 atoms, 75 k-points, bands at 8 k-points): 11 s on 4 vCPUs (Intel Xeon).", "Together these used 9.1 vCPU-minutes."]}}